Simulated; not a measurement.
{"formula": "Cs3NaCu2Cl6", "space_group": "P-3m1", "property": "refractive index and optical absorption", "method": {"name": "r²SCAN+rVV10 by independent particles, moved to HSE06's gap, without excitons, local fields, phonons or spin–orbit coupling", "program": "dft", "known_error": "In our tests on 54 crystals with direct gaps over 1.2 eV, it missed the refractive index measured below the gap by 3% on average, while Abbe numbers were about a quarter too high, and absorption near the edge was often only half the measured."}, "notes": ["The onsets share the error of HSE06's gap. In our tests on 80 compounds of Cu or Ag, HSE06 missed the measured gap by 0.35 eV on average, and was usually too narrow.", "The remaining notes are on the crystal's structure and ground state.", "r²SCAN binds monovalent Cu in halides too weakly against divalent Cu and the metal, by 0.3 to 0.5 eV for each Cu atom in our tests against measurement. So it makes the real CuCl, CuBr and CuI unstable, and halides with less Cu too stable.", "r²SCAN+rVV10 puts Cu's and Ag's filled d levels too high, so such a compound's gap is typically 1 to 2 eV too narrow, and can close."], "caution": "Some of these results are doubtful; see the notes after them.", "values": {"refractive_index_at_long_wavelengths": 1.58, "electronic_permittivity": 2.5, "refractive_index_at_589_nm": 1.6, "refractive_index_at_589_nm_by_polarisation": {"across c": 1.61, "along c": 1.58}, "birefringence_at_long_wavelengths": 0.028, "birefringence_at_589_nm": 0.03, "abbe_number": 38, "onset_of_direct_absorption_at_1_per_μm_eV": 3.85, "onset_above_band_gap_eV": 0.2, "onset_of_direct_absorption_at_10_per_μm_eV": 5.6, "direct_absorption_at_589_nm_per_μm": 0, "efficiency_of_an_ideal_solar_cell_0.5_μm_thick_by_direct_absorption_percent": 0.4}, "structure": {"cell": {"a": 7.473, "c": 8.772}, "sites": [["Cs", "1a", 0, 0, 0], ["Cs", "2d", "1/3", "2/3", 0.336], ["Na", "1b", 0, 0, 0.5], ["Cu", "2d", "1/3", "2/3", 0.7151], ["Cl", "6i", 0.1638, 0.8362, 0.6993]], "relaxed_in": "r²SCAN+rVV10", "starting_structure": "a calculated one from the Alexandria database"}, "ground_state": {"method": "r²SCAN+rVV10", "program": "dft", "energy_above_hull_meV_per_atom": 96, "magnetic_order": "none"}, "notes_on_the_results": {"notes": ["Every transition is moved up by 1.36 eV, which makes the least direct gap 3.65 eV, as in HSE06. That is also its band gap.", "The transition across r²SCAN+rVV10's least direct gap, at Γ, is weak: its Kane energy 2|p|²/m is 0.29 eV, as a mean over polarisations (0.44 across c and 0.00 along c). That is summed over the 4 transitions within about 0.03 eV of the lowest. No transition at that point up to 3.0 eV higher has a mean Kane energy of 1 eV.", "Some polarisation reaches 1 per μm at 3.71 eV, but from 4.16 to 4.81 eV none does, and only at 4.90 eV do they all. By axis, it is first reached at 3.71 eV across c and 4.82 eV along c. In between, the strongest absorption falls back to 0.51 per μm, at 4.45 eV.", "Up to 11 eV, the mean ε₂, smoothed by 0.1 eV, has peaks of 0.75 at 5.8 eV, 1.1 at 7.3 eV and 3.5 at 10.0 eV.", "Spin–orbit coupling, which is left out, narrows the band gap by 0.07 eV, and may move the onsets by as much.", "A weaker band lies below the main absorption, and the onset at 1 per μm may be either's."]}, "run_times": {"this_property": ["HSE06 single point with band energies (12 atoms, 3×3×3 k-mesh, bands at 4 k-points): 17 s on 16 vCPUs (AMD EPYC).", "r²SCAN+rVV10 single point with independent-particle optics (12 atoms, 4×4×4 k-mesh, 131 bands, k·p interpolation between the k-points): 68 s on 4 vCPUs (Intel Xeon).", "r²SCAN+rVV10 single point with independent-particle optics (12 atoms, 4×4×4 k-mesh, 1 k-point for the optics, 25 empty bands): 43 s on 4 vCPUs (Intel Xeon).", "Together these used 12 vCPU-minutes."]}}